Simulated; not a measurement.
{"formula": "NaNd(SeO4)2", "space_group": "I-4m2", "property": "band gap", "method": {"name": "HSE06, without phonons or spin–orbit coupling", "program": "our DFT code", "known_error": "In our tests on crystals other than halides to which it gave 4 to 6 eV, HSE06 missed 14 measured band gaps by 0.4 eV on average, nearly always too narrow, and 28 edges of absorption by as much, either way."}, "notes": ["Real 4f levels can lie within the gap, and absorb light below it.", "The remaining notes are on the crystal's structure and ground state.", "Nd is calculated as trivalent, with its 4f electrons held in the core, so their moment and levels are left out. Its PAW file is pslibrary's, regenerated with an added f projector that was set by agreement with VASP."], "values": {"band_gap_eV": 5.78, "gap_type": "direct", "valence_top_at": "Γ", "conduction_bottom_at": "Γ", "least_direct_gap_eV": 5.78}, "structure": {"cell": {"a": 7.269, "c": 6.393}, "sites": [["Na", "2a", 0, 0, 0], ["Nd", "2c", 0, 0.5, 0.25], ["Se", "2b", 0, 0, 0.5], ["Se", "2d", 0, 0.5, 0.75], ["O", "8i", 0.1791, 0, 0.6559], ["O", "8i", 0.3235, 0, 0.0882]], "relaxed_in": "r²SCAN", "starting_structure": "a calculated one from the Alexandria database"}, "ground_state": {"method": "r²SCAN", "program": "our DFT code", "energy_above_hull_meV_per_atom": 0, "band_gap_eV": 4.47, "magnetic_order_without_4f_moments": "none"}, "run_times": {"this_property": ["Our DFT code, HSE06 single point with band energies (12 atoms, 3×3×3 k-mesh, bands at 7 k-points): 56 s on 16 vCPUs (Intel Xeon)."]}}